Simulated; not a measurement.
{"formula": "HfZrO4", "space_group": "P-1", "property": "dielectric response", "method": {"name": "r²SCAN perturbation theory, at 0 K", "program": "dft", "known_error": "In our tests against measurements, in r²SCAN, electronic permittivities under 5, in transition metals' compounds, were typically 10% off (4 crystals), and static ones under 20 were 4% off (85, mostly measured at room temperature)."}, "notes": ["The indices and the reflectance, at normal incidence, hold well below the gap and above the vibrations, and the polarisability is by Clausius and Mossotti's relation. A single permittivity is a mean over directions, and the single index and the reflectance follow from the mean electronic permittivity. The principal indices are listed lowest first, and the birefringence is their spread.", "Tensors have x along a and y in the plane of a and b, and a Born tensor is that of the atom at its site's listed position, with a row for each direction of the field. An element's sites are numbered in the structure's order.", "The listed frequencies are harmonic, at Γ and transverse, with each degenerate set given once. Stability away from Γ wasn't calculated.", "The values leave out spin–orbit coupling.", "The remaining notes are on the crystal's structure and ground state.", "The gap in r²SCAN is typically 20 to 30% too narrow, by our tests."], "caution": "Some of these results are doubtful; see the notes after them.", "values": {"static_permittivity": 18.8, "electronic_permittivity": 4.7, "ionic_permittivity": 14.1, "refractive_index": 2.17, "principal_refractive_indices": [2.11, 2.192, 2.199], "birefringence": 0.089, "reflectance_below_the_gap": 0.136, "electronic_polarisability_Å3_per_formula_unit": 9.23, "static_permittivity_tensor": [[21.1, 0.1, -1.4], [0.1, 19.6, 0.1], [-1.4, 0.1, 15.9]], "electronic_permittivity_tensor": [[4.78, 0, -0.14], [0, 4.81, 0.01], [-0.14, 0.01, 4.51]], "born_charges_e": [{"site": "Hf", "mean": 5.2, "tensor": [[5.34, -0.38, -0.19], [-0.14, 5.45, -0.14], [-0.19, -0.34, 4.82]]}, {"site": "Zr", "mean": 5.24, "tensor": [[5.46, 0.36, -0.25], [0.14, 5.35, 0.18], [-0.25, 0.36, 4.9]]}, {"site": "O1", "mean": -2.59, "tensor": [[-2.41, -0.16, 0.01], [-0.21, -2.76, 0.37], [0.06, 0.42, -2.6]]}, {"site": "O2", "mean": -2.58, "tensor": [[-2.43, 0.17, 0], [0.21, -2.74, -0.36], [0.02, -0.4, -2.56]]}, {"site": "O3", "mean": -2.63, "tensor": [[-2.98, 1.11, 0.24], [1.34, -2.62, 0.63], [0.22, 0.66, -2.29]]}, {"site": "O4", "mean": -2.64, "tensor": [[-2.97, -1.1, 0.19], [-1.33, -2.67, -0.68], [0.15, -0.69, -2.27]]}], "infrared_active_frequencies_cm-1": [153, 211, 225, 250, 284, 311, 329, 344, 392, 402, 485, 498, 582, 646, 722], "permittivity_that_each_adds": [0.05, 0.52, 1.41, 1.46, 0.15, 3.68, 1.35, 1.96, 1.09, 1.3, 0.37, 0.46, 0.18, 0.0, 0.14], "other_optical_frequencies_cm-1": [109, 137, 147, 157, 206, 278, 313, 327, 329, 370, 388, 480, 502, 541, 558, 616, 644, 759], "highest_polar_longitudinal_frequency_cm-1": 805}, "measured": ["Measured on Hf0.5Zr0.5O2 (alloy, mixed orthorhombic/tetragonal): static permittivity 36 (298 K, 10 nm ALD film, oxygen-rich (10 s ozone dose), 1 kHz, zero bias, small-signal capacitance).", "Measured on Hf0.5Zr0.5O2 (alloy): static permittivity 61 (10 nm film, 1 kHz, zero bias, oxygen-deficient (0.1 s ozone dose), mixed orthorhombic/tetragonal, small-signal capacitance).", "Measured on Hf0.5Zr0.5O2 (ferroelectric orthorhombic, Pca21): static permittivity 40 (film, 10 nm, C-V measurement)."], "structure": {"cell": {"a": 5.134, "b": 5.204, "c": 5.313, "alpha": 89.89, "beta": 80.57, "gamma": 89.85}, "sites": [["Hf", "2i", 0.223, 0.4588, 0.2084], ["Zr", "2i", 0.2246, 0.0427, 0.7095], ["O", "2i", 0.0505, 0.7553, 0.9783], ["O", "2i", 0.052, 0.7404, 0.4781], ["O", "2i", 0.429, 0.1673, 0.3436], ["O", "2i", 0.4319, 0.3343, 0.8448]], "relaxed_in": "r²SCAN", "starting_structure": "an ordered model of a disordered alloy, made by putting other elements into a structure from the Materials Project or the Crystallography Open Database and relaxing it with the learned potential PET-OMat"}, "ground_state": {"method": "r²SCAN", "program": "dft", "energy_above_hull_meV_per_atom": 0, "magnetic_order": "none"}, "notes_on_the_results": {"notes": ["The k-mesh may be coarse for the vibrations. It wasn't refined further, since a small error in their forces would change the static permittivity by under 4%.", "Of the 14.1 that the ions add to the mean permittivity, 3.68 comes from the vibration at 311 cm⁻¹ (kinetic energy 85% O and 10% Zr), 1.96 from that at 344 cm⁻¹ (84% O and 12% Zr) and 1.46 from that at 250 cm⁻¹ (86% O and 14% Hf). The lowest vibration that adds 0.1 or more is at 211 cm⁻¹ (40% Hf, 38% Zr and 22% O), and adds 0.52. The polar vibrations' mean frequency, weighted by what each adds and taken over inverse squares, is 305 cm⁻¹.", "The lowest optical vibration's kinetic energy is 90% O, and the highest one's 99% O.", "The structure's symmetry forbids piezoelectricity."]}, "run_times": {"this_property": ["r²SCAN DFPT Γ-point phonons, permittivity and Born charges with their ground state (12 atoms, 72 k-points, further k-points of its own for the field's response): 25 s on 16 vCPUs (AMD EPYC)."]}}